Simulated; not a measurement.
{"formula": "Ba2Pd6SnAs", "space_group": "R-3m", "property": "optical response and colour of a metal", "method": {"name": "r²SCAN", "program": "dft", "known_error": "In our tests on 21 metals, its reflectance near 633 nm missed the measured one by 4 percentage points in the median, but by 19 to 28 in copper, TiN and AuAl₂, and in an earlier test by 38 in VN."}, "notes": ["The spectrum is that of independent particles, without local fields or spin–orbit coupling. The free electrons' damping isn't calculated, but taken as 0.1 eV. The transitions between bands are smeared by 0.1 eV, and their lifetimes, which would smooth peaks and dips, are left out.", "A reflectance is a flat surface's at normal incidence, and the colour is that of its mirror reflection in daylight. They and ε are means over polarisations. The film is free-standing and has that mean ε, and the sunlight is AM1.5G. The sphere is far smaller than the wavelength, and a value for a range is a mean over photon energy.", "The lowest plasmon is taken as the first energy at which ε₁ rises through zero with an ε₂ under 2, or under 5 if that zero is sharp. The strongest peak of energy loss can lie far higher. Over 8 eV ε₁ often grazes zero, so the plasmon can be many eV wide, and another zero could have counted. Its energy hasn't been tested against measurement."], "values": {"unscreened_plasma_energy_of_free_electrons_eV": 2.98, "least_unscreened_plasma_energy_over_polarisations_eV": 2.4, "polarisation_of_plasmon_and_onset": "across c", "lowest_plasmon_eV": 10.33, "interband_onset_eV": null, "reflectance_percent": {"450 nm": 50, "550 nm": 49, "633 nm": 49, "650 nm": 49}, "permittivity_at_633_nm": {"ε1": 1.5, "ε2": 15}, "interband_ε2": {"0.5 eV": 34, "0.75 eV": 35, "1 eV": 20, "1.25 eV": 14, "1.5 eV": 16, "2 eV": 15, "3 eV": 8.5, "5 eV": 4.7}, "colour_CIELAB": {"L*": 75, "a*": 1, "b*": 0, "C*": 1}, "sunlight_absorbed_by_an_opaque_piece_percent": 49, "daylight_through_a_10_nm_film_percent": 30, "width_of_hyperbolic_range_eV": 0.0, "absorption_of_a_small_sphere_in_water_um2_per_um3": {"400 to 700 nm": 21, "700 to 1350 nm": 6.9}, "mean_interband_ε2_from_800_to_2500_nm": 23}, "structure": {"cell": {"a": 6.74, "c": 17.533}, "sites": [["Ba", "6c", 0, 0, 0.2831], ["Pd", "18h", 0.1377, 0.8623, 0.1181], ["Sn", "3a", 0, 0, 0], ["As", "3b", 0, 0, 0.5]], "relaxed_in": "r²SCAN", "starting_structure": "a calculated one from the Alexandria database"}, "ground_state": {"method": "r²SCAN", "program": "dft", "energy_above_hull_meV_per_atom": 33, "magnetic_order": "none"}, "notes_on_the_results": {"notes": ["The free electrons' plasma energy is 2.98 eV (3.2 across c and 2.4 along c). The plasmon is given for light polarised across c, where the crystal conducts best. That polarisation's ε₁ first rises through zero at 0.63 eV, but with an ε₂ of 42 that is too damped to count as a plasmon. The lowest zero that is sharp, or has little loss, is the plasmon at 10.33 eV.", "Up to 8 eV, the mean ε₂ of the transitions between bands has local peaks of 34 at 0.6 eV and 18 at 1.7 eV. For light polarised across c, the ε₂ of the transitions between bands is already over 1 at 0.3 eV, the lowest energy that is looked at, so no onset is given. A clear window, in which it stays under 1 just above the plasmon, is looked for only where the plasmon lies under 5 eV.", "At 633 nm, by axis, ε is −1.4 + 15i across c and 7.2 + 17i along c. Depending on the polarisation, it reflects 51% across c and 46% along c, a contrast of 5 points.", "The absorption of a small sphere of it in water has no strong, clear peak between 0.5 and 5 eV, but rises to 59 μm² per μm³ by 5 eV. The sphere's plasmon needs ε₁ near −3.5 and a small ε₂.", "From 1.76 eV to 2.39 eV, ε₁ is negative for one polarisation and positive for another, and that is the widest of several such stretches. But to count as hyperbolic it has to be larger in size than ε₂ in both, and no such range is 0.05 eV wide. Within that stretch it comes nearest at 1.96 eV, where ε is −1.4 + 15i across c and 7.2 + 17i along c."]}, "run_times": {"this_property": ["r²SCAN single point with independent-particle optics (10 atoms, 320 k-points, 185 bands, k·p interpolation between the k-points): 2.4 min on 4 vCPUs (AMD EPYC)."]}}